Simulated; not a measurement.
{"material": "amorphous SiO₂/largely crystalline HfO₂ with an oxide layer of 75% Zr and 25% Hg", "family": "dipole layers between amorphous silica and largely crystalline hafnia", "design": {"dopant": "Zr", "codopant": "Hg", "share": 25}, "added_cations_1e14_per_cm2": {"Hg": 1.81, "Zr": 5.44}, "method": "Learned potentials made this structure. NEP89 quenched the two films, and PET-MAD relaxed them, and then, with every mass set to 25 u, melted the middle of the stack at 5000 K, held it at 3200 K for 4.5 ps, cooled it to 1400 K in 9 ps and then to 100 K, and relaxed it. r²SCAN at 500 eV (PAW, Γ point, dipole correction) then relaxed it for up to 12 steps, towards 0.12 eV/Å. Atoms tagged 0 stayed where the potentials put them, and those tagged 2 moved as one body. The undoped stacks' and crystalline oxides' values were calculated beforehand in the DFT code, with the same PAW files. A threshold shift is the vacuum step of a blank, which is the same stack with a layer of HfO₂, less this stack's.", "check_against_measurements": "This method missed its check: for six elements, differences between mean shifts were 0.32 V off, where 0.25 was allowed and predicting no change gives 0.44. That supports a large change's direction, and not its size. The other quantities are unchecked. No measured shift was compared for Hg. No measured shift was compared for Zr.", "limits": "There is no silicon channel, gate metal or fixed charge, and the layer was put at the interface by hand. The potentials have no explicit long-range electrostatics. PET-MAD's energies favour large dipoles more than r²SCAN's do, so it probably exaggerates differences between layers. The slab's free faces can set its gap. The melt's height is fixed by an assumed volume for each oxide, which the added thickness mostly repeats.", "note": "This is one small glass. Its step scatters from glass to glass by 0.6 to 1.2 V, depending on the layer, so only the mean of many is a prediction. A state's shares are as the DFT code divides it among the atoms, and another division would give other shares.", "zero_of_the_shifts": "The blank only adds HfO₂ to HfO₂, which should shift nothing, yet its vacuum step lies 0.26 ± 0.05 V from that of the stack with no layer, for an unknown cause. So the zero of these shifts is unsure by about that much, and those from the blank were mostly more negative than the measured ones.", "threshold_shift_of_all_cells_V": {"mean": -0.465, "standard_error": 0.078, "cells": 104, "mean_from_the_stack_with_no_layer": -0.166}, "r2SCAN": {"vacuum_step_hafnia_less_silica_eV": -0.37, "slab_gap_eV": 1.639, "highest_filled_state_shares": {"O": 0.94, "Si": 0.0, "Hf": 0.06, "Hg": 0.0, "Zr": 0.0}, "lowest_empty_state_shares": {"O": 0.48, "Si": 0.02, "Hf": 0.03, "Hg": 0.44, "Zr": 0.03}, "threshold_shift_V": -1.553, "largest_force_left_eV_per_angstrom": 0.676, "dopants": {"Hg": {"effective_coordination_number": 2.34, "oxygen_bond_angstrom": 2.065, "share_of_its_oxygens_on_Si": 0.4, "share_of_its_oxygens_on_Hf": 1.0}, "Zr": {"effective_coordination_number": 4.7, "oxygen_bond_angstrom": 2.047, "share_of_its_oxygens_on_Si": 0.31, "share_of_its_oxygens_on_Hf": 0.69}}, "Si_O_Si_bridges": 42, "oxygens_on_one_Si": 12, "O_O_bonds": 0}, "structure_from_the_learned_potentials": {"cell_angstrom": [10.5, 10.5, 29.0], "elements": "O O O O O Si O Si O O O O Si O Si O Si O Si O O O O Si O Si Si Si O Si O O O Si O Si Si O Si Si O O Si O O Si O Si O O O O O O O Si Si O O O O Si O O O O O O Si O O Si O O O O Hf O Hf Hf Hf Hf O O O O O O O Hf O O O O O O Hf O Hf Hf O O O O O O Hf O O O O Hf O Hf O O O Hf O Hf O O O O Hf O O O O O Hf Hf Hf O O Hf Hf O O Hf O Hf Hf Hf O Hg O O O O O O O Zr Zr O Hg O Zr O Zr O O Zr O Zr", "tags": "1110100010101001100111111110100100011111110100100011001110100000010000101121112222212122212111212212111121221121212122222211221222121111121121121111111111111111111111", "positions_angstrom": [[3.475, 1.956, 9.864], [2.536, 7.612, 9.662], [8.625, 3.665, 12.321], [7.817, 4.798, 7.873], [0.328, 4.823, 15.206], [1.522, 1.25, 6.122], [5.402, 3.393, 7.616], [4.64, 0.647, 6.253], [6.72, 1.812, 13.384], [2.52, 8.545, 5.302], [4.175, 4.712, 9.618], [1.077, 5.396, 6.603], [4.213, 0.643, 9.265], [9.558, 6.74, 7.834], [8.636, 4.002, 6.716], [9.524, 0.872, 8.977], [2.681, 7.62, 11.275], [3.071, 0.876, 6.008], [10.462, 2.067, 8.475], [3.714, 8.814, 11.645], [3.334, 6.291, 11.864], [7.959, 7.095, 9.648], [5.613, 10.049, 12.862], [10.454, 8.237, 12.763], [1.185, 7.832, 11.816], [0.294, 6.421, 15.453], [5.206, 9.389, 11.496], [1.106, 8.886, 6.019], [9.032, 8.073, 11.925], [4.436, 5.568, 5.621], [0.708, 10.421, 5.559], [0.816, 2.709, 9.745], [4.964, 9.688, 5.619], [10.241, 6.297, 6.414], [1.336, 2.779, 5.516], [0.249, 0.811, 12.662], [7.978, 3.707, 10.852], [7.977, 9.819, 10.227], [5.777, 0.681, 13.997], [8.636, 0.805, 10.324], [6.436, 4.153, 11.254], [8.936, 4.751, 9.999], [2.011, 4.146, 6.149], [9.022, 2.611, 16.434], [1.316, 8.785, 7.646], [4.153, 4.334, 8.1], [1.538, 1.062, 11.672], [5.995, 3.208, 6.092], [0.04, 7.7, 5.636], [4.352, 5.691, 7.242], [3.35, 4.361, 15.399], [6.322, 8.182, 11.289], [7.597, 3.036, 5.986], [9.241, 5.176, 5.747], [2.913, 10.194, 9.188], [2.079, 2.288, 10.733], [7.892, 8.279, 10.754], [9.753, 3.099, 7.458], [0.204, 9.771, 13.228], [5.626, 4.54, 5.227], [3.855, 8.33, 7.541], [4.02, 8.399, 5.911], [4.667, 7.1, 5.175], [5.421, 1.825, 5.487], [1.115, 1.322, 7.667], [5.257, 10.479, 10.3], [2.792, 3.655, 7.502], [5.012, 0.698, 7.837], [2.661, 8.774, 8.563], [3.067, 4.83, 5.107], [7.8, 2.202, 10.202], [8.626, 5.834, 8.802], [9.477, 6.815, 16.384], [0.426, 3.076, 18.116], [2.144, 2.153, 23.892], [6.027, 8.245, 19.819], [0.403, 9.68, 19.709], [7.558, 5.758, 18.27], [7.394, 8.551, 23.465], [2.142, 5.965, 22.37], [0.394, 8.552, 23.468], [0.394, 3.3, 23.467], [7.394, 7.078, 22.077], [9.157, 0.497, 20.227], [0.393, 9.802, 21.883], [0.503, 5.756, 18.388], [0.394, 1.829, 22.077], [5.645, 7.406, 23.891], [0.394, 4.552, 21.884], [6.96, 3.746, 13.413], [9.142, 9.845, 23.838], [2.187, 5.696, 20.26], [0.452, 8.287, 18.148], [1.991, 8.418, 20.099], [9.143, 2.153, 23.891], [3.754, 5.636, 18.207], [3.894, 8.551, 23.468], [7.393, 1.828, 22.077], [5.626, 6.908, 18.459], [5.643, 5.964, 22.369], [3.953, 7.968, 17.65], [5.59, 3.192, 20.053], [5.767, 0.53, 20.222], [1.744, 6.82, 16.111], [2.143, 7.404, 23.893], [9.18, 5.723, 20.235], [5.642, 0.715, 22.367], [9.143, 7.404, 23.892], [2.135, 3.196, 19.952], [3.895, 2.799, 18.133], [3.891, 4.55, 21.886], [9.393, 6.942, 18.466], [7.393, 9.802, 21.881], [3.861, 4.29, 19.762], [3.892, 9.801, 21.884], [1.918, 0.581, 20.079], [2.141, 9.846, 23.841], [2.143, 0.716, 22.368], [0.394, 7.079, 22.078], [9.144, 0.716, 22.366], [5.643, 2.155, 23.892], [5.643, 4.596, 23.843], [7.433, 0.542, 18.222], [5.624, 5.662, 20.151], [7.393, 3.3, 23.468], [3.894, 1.828, 22.078], [5.925, 3.14, 15.732], [3.893, 7.077, 22.081], [7.391, 4.552, 21.884], [2.14, 4.595, 23.844], [5.138, 9.3, 16.418], [9.144, 5.965, 22.368], [7.343, 9.682, 19.795], [6.39, 10.345, 15.242], [9.115, 3.208, 19.878], [1.948, 1.78, 18.464], [5.696, 1.664, 18.632], [9.143, 4.594, 23.841], [4.547, 0.543, 17.29], [9.104, 1.795, 18.382], [5.644, 9.846, 23.84], [0.412, 4.344, 19.795], [7.377, 4.364, 19.838], [3.894, 3.3, 23.468], [8.99, 8.482, 19.67], [7.903, 7.995, 15.192], [0.223, 1.834, 13.899], [5.719, 5.839, 16.527], [0.227, 0.547, 18.123], [4.412, 7.917, 15.061], [10.462, 7.279, 14.072], [9.447, 0.886, 11.701], [7.937, 4.808, 14.755], [7.202, 4.407, 16.497], [2.131, 7.184, 18.673], [4.317, 1.269, 14.41], [6.12, 6.937, 13.672], [1.982, 1.968, 16.32], [3.738, 6.213, 16.0], [6.643, 8.397, 17.323], [3.942, 2.547, 15.9], [5.256, 4.91, 13.356], [7.202, 3.094, 18.198], [0.28, 2.896, 15.592], [2.648, 3.43, 11.719], [4.248, 4.591, 11.575]]}, "structure_after_r2SCAN": {"cell_angstrom": [10.5, 10.5, 29.0], "elements": "O O O O O Si O Si O O O O Si O Si O Si O Si O O O O Si O Si Si Si O Si O O O Si O Si Si O Si Si O O Si O O Si O Si O O O O O O O Si Si O O O O Si O O O O O O Si O O Si O O O O Hf O Hf Hf Hf Hf O O O O O O O Hf O O O O O O Hf O Hf Hf O O O O O O Hf O O O O Hf O Hf O O O Hf O Hf O O O O Hf O O O O O Hf Hf Hf O O Hf Hf O O Hf O Hf Hf Hf O Hg O O O O O O O Zr Zr O Hg O Zr O Zr O O Zr O Zr", "tags": "1110100010101001100111111110100100011111110100100011001110100000010000101121112222212122212111212212111121221121212122222211221222121111121121121111111111111111111111", "positions_angstrom": [[3.512, 1.917, 9.966], [2.54, 7.702, 9.758], [8.678, 3.691, 12.358], [7.817, 4.798, 7.873], [0.003, 5.011, 15.478], [1.522, 1.25, 6.122], [5.402, 3.393, 7.616], [4.64, 0.647, 6.253], [6.648, 1.988, 13.895], [2.52, 8.545, 5.302], [4.194, 4.712, 9.618], [1.077, 5.396, 6.603], [4.206, 0.619, 9.256], [9.558, 6.74, 7.834], [8.636, 4.002, 6.716], [9.526, 0.893, 9.013], [2.73, 7.66, 11.366], [3.071, 0.876, 6.008], [10.462, 2.067, 8.475], [3.789, 8.817, 11.805], [3.41, 6.292, 11.859], [7.948, 7.096, 9.69], [5.541, 10.489, 12.705], [10.451, 8.293, 12.831], [1.276, 7.839, 12.028], [0.026, 6.62, 15.589], [5.246, 9.46, 11.541], [1.106, 8.886, 6.019], [9.098, 8.103, 11.916], [4.436, 5.568, 5.621], [0.708, 10.421, 5.559], [0.835, 2.689, 9.756], [4.964, 9.688, 5.619], [10.241, 6.297, 6.414], [1.336, 2.779, 5.516], [0.221, 0.883, 12.768], [8.004, 3.712, 10.884], [8.012, 9.83, 10.258], [5.799, 0.66, 14.127], [8.659, 0.815, 10.371], [6.471, 4.152, 11.312], [8.936, 4.75, 10.006], [2.011, 4.146, 6.149], [8.927, 2.697, 16.627], [1.316, 8.785, 7.646], [4.153, 4.334, 8.1], [1.528, 1.124, 11.79], [5.995, 3.208, 6.092], [0.04, 7.7, 5.636], [4.352, 5.691, 7.242], [3.197, 4.518, 15.733], [6.4, 8.294, 11.482], [7.597, 3.036, 5.986], [9.241, 5.176, 5.747], [2.874, 10.224, 9.145], [2.076, 2.282, 10.771], [7.911, 8.296, 10.801], [9.753, 3.099, 7.458], [0.176, 9.829, 13.306], [5.626, 4.54, 5.227], [3.855, 8.33, 7.541], [4.02, 8.399, 5.911], [4.667, 7.1, 5.175], [5.421, 1.825, 5.487], [1.115, 1.322, 7.667], [5.254, 10.339, 10.193], [2.792, 3.655, 7.502], [5.012, 0.698, 7.837], [2.661, 8.774, 8.563], [3.067, 4.83, 5.107], [7.797, 2.201, 10.273], [8.626, 5.834, 8.802], [9.198, 7.224, 16.479], [0.199, 3.547, 18.442], [1.93, 2.735, 24.198], [5.893, 8.788, 19.899], [0.185, 10.185, 20.023], [7.332, 6.253, 18.472], [7.179, 9.133, 23.77], [1.928, 6.547, 22.675], [0.179, 9.134, 23.773], [0.179, 3.883, 23.773], [7.179, 7.66, 22.382], [8.959, 1.041, 20.514], [0.178, 10.385, 22.188], [0.241, 6.242, 18.647], [0.18, 2.412, 22.383], [5.43, 7.988, 24.197], [0.18, 5.134, 22.19], [7.078, 3.86, 13.488], [8.927, 10.427, 24.144], [1.964, 6.25, 20.544], [0.223, 8.75, 18.394], [1.794, 8.958, 20.351], [8.928, 2.735, 24.196], [3.49, 6.052, 18.491], [3.68, 9.133, 23.774], [7.178, 2.41, 22.382], [5.423, 7.395, 18.67], [5.428, 6.546, 22.675], [3.683, 8.414, 17.808], [5.406, 3.748, 20.223], [5.593, 1.104, 20.496], [1.446, 7.05, 16.26], [1.928, 7.986, 24.199], [8.94, 6.293, 20.496], [5.428, 1.297, 22.672], [8.929, 7.986, 24.198], [1.946, 3.738, 20.249], [3.656, 3.109, 18.369], [3.677, 5.133, 22.192], [9.149, 7.439, 18.749], [7.178, 10.384, 22.187], [3.659, 4.795, 20.134], [3.677, 10.383, 22.189], [1.68, 1.119, 20.408], [1.926, 10.428, 24.147], [1.928, 1.298, 22.673], [0.179, 7.661, 22.384], [8.929, 1.298, 22.672], [5.429, 2.737, 24.197], [5.428, 5.178, 24.149], [7.27, 1.001, 18.497], [5.41, 6.221, 20.413], [7.179, 3.882, 23.773], [3.679, 2.411, 22.384], [5.669, 3.3, 16.342], [3.678, 7.659, 22.386], [7.176, 5.134, 22.19], [1.926, 5.178, 24.15], [4.765, 9.651, 16.54], [8.929, 6.547, 22.674], [7.154, 10.24, 20.138], [6.463, 9.982, 15.075], [8.924, 3.753, 20.229], [1.72, 2.268, 18.806], [5.57, 2.156, 18.864], [8.928, 5.176, 24.146], [4.506, 0.888, 17.547], [8.948, 2.272, 18.729], [5.429, 10.428, 24.146], [0.202, 4.858, 20.108], [7.198, 4.91, 20.136], [3.679, 3.882, 23.774], [8.789, 9.008, 19.925], [7.937, 8.682, 15.65], [0.147, 1.899, 14.022], [5.441, 6.114, 16.727], [0.046, 0.995, 18.426], [4.112, 8.066, 15.24], [10.271, 7.366, 14.149], [9.442, 0.933, 11.766], [7.669, 4.999, 14.947], [6.919, 4.775, 16.755], [1.882, 7.694, 18.973], [4.428, 0.898, 14.979], [5.108, 6.758, 14.061], [1.784, 2.197, 16.602], [3.36, 6.324, 16.431], [6.284, 8.732, 17.318], [3.796, 2.606, 16.265], [5.297, 4.884, 13.373], [7.16, 3.592, 18.486], [0.098, 3.02, 15.751], [2.638, 3.475, 11.717], [4.277, 4.558, 11.541]]}, "run_times": ["melt and quench of 2 cells with the learned potential PET-MAD, 64 runs (166 atoms): 2,075 to 6,027 s each on 4 vCPUs (AMD EPYC, Intel Xeon).", "r²SCAN relaxation, 120 runs (166 atoms): 161 to 1,134 s each on 16 vCPUs (AMD EPYC, Intel Xeon).", "HSE06 single point, 3 runs (166 atoms): 475 to 554 s each on 16 vCPUs (AMD EPYC)."]}